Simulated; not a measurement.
{"formula": "PdZnIn", "space_group": "I4/mmm", "property": "electric field gradients and quadrupole couplings", "method": {"name": "r²SCAN", "program": "our DFT code", "known_error": "In our tests on 74 crystals, 83 quadrupole couplings of various elements lay typically 10% from the measured ones, and within 25% four times in five, though small ones can be far off."}, "notes": ["The gradients are for atoms at rest. Vzz is the tensor's principal value of largest size. A coupling is the size of eQVzz/h, for the isotope's tabulated quadrupole moment Q (Stone, IAEA, INDC(NDS)-0833, 2021).", "Spin–orbit coupling is left out, which can move the gradients at and beside In. In our tests it moved some heavy elements' by next to nothing, and Bi's in Bi₂Se₃ by over half.", "The gradient at Pd is what is left of large parts that cancel. In our repeats of gradients over 0.3 × 10²¹ V/m² that passed our other checks, our DFT code's and VASP's sizes differed by over a quarter at 3 of 36 sites of Pd and 12 of 55 of Pt."], "caution": "Some of these results are doubtful; see the notes after them.", "structure": {"cell": {"a": 3.159, "c": 21.071}, "sites": [["Pd", "4e", 0, 0, 0.1497], ["Zn", "4e", 0, 0, 0.2838], ["In", "4e", 0, 0, 0.432]], "relaxed_in": "r²SCAN", "starting_structure": "a calculated one from the Alexandria database"}, "values": {"sites": {"Pd": {"Vzz_1e21_V_per_m2": 0.53, "asymmetry": 0.0, "isotope": "105Pd", "quadrupole_coupling_size_MHz": 8.42, "highest_NQR_line_MHz": 2.52}, "Zn": {"Vzz_1e21_V_per_m2": -0.77, "asymmetry": 0.0, "isotope": "67Zn", "quadrupole_coupling_size_MHz": 2.29, "highest_NQR_line_MHz": 0.686}, "In": {"Vzz_1e21_V_per_m2": -7.64, "asymmetry": 0.0, "Vzz_axis": "along c (along its bonds to In and Zn)", "isotope": "115In", "quadrupole_coupling_size_MHz": 143, "highest_NQR_line_MHz": 23.8}}}, "ground_state": {"method": "r²SCAN", "program": "our DFT code", "energy_above_hull_meV_per_atom": 70, "magnetic_order": "none"}, "notes_on_the_results": {"notes": ["By Löwdin's projections, In's p orbital along the axis of Vzz holds 0.80 electrons, and the two across it 0.65 each on average. These counts move charge from anions to cations, so they compare only between sites with like neighbours, and to about 0.03 electron. In our tests an imbalance of under 0.2 electron followed the gradient poorly.", "At Pd and Zn, a coarser mesh of k-points may change the gradient by up to a quarter, or by 0.04 × 10²¹ V/m² where it is small.", "The remaining notes are on the crystal's structure and ground state.", "Another structure of this formula, one from Alexandria in space group Cmcm, lies 42 meV per atom below the crystal."]}, "run_times": {"this_property": ["Our DFT code, r²SCAN single point with electric field gradients (6 atoms, 3,888 k-points): 12 s on 16 vCPUs (AMD EPYC).", "Our DFT code, r²SCAN single point with electric field gradients (6 atoms, 2,048 k-points): 53 s on 4 vCPUs (Intel Xeon).", "Our DFT code, r²SCAN single point (6 atoms, 1,024 k-points): 32 s on 4 vCPUs (Intel Xeon).", "Together these used 8.9 vCPU-minutes."]}}